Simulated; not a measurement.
{"formula": "Cu3Pt3S8", "space_group": "R-3m", "property": "electric field gradients and quadrupole couplings", "method": {"name": "r²SCAN", "program": "dft", "known_error": "In our tests on 74 crystals, none a known magnet or with a U, 83 quadrupole couplings lay typically 10% from the measured ones, but small ones can be far off, and in four salts with nearly degenerate d orbitals Fe's Mössbauer splittings were mostly 1.6 to 3 times too large."}, "notes": ["The gradients are for atoms at rest. Vzz is the tensor's principal value of largest size. A coupling is the size of eQVzz/h, for the isotope's tabulated quadrupole moment Q (Stone, IAEA, INDC(NDS)-0833, 2021). A site's number counts its element's sites in the structure's order.", "Spin–orbit coupling is left out, which can move the gradients at and beside Pt. In our tests it moved some heavy elements' by next to nothing, and Bi's in Bi₂Se₃ by over half.", "The gradients are those of the magnetic state, whose order, uneven filling of the orbitals or slight distortion can give a site a gradient or an asymmetry that the structure's symmetry forbids. Where it makes a site's atoms differ, the largest is given. An NQR line leaves out the hyperfine field of that order, which would split it.", "The remaining notes are on the crystal's structure and ground state.", "r²SCAN can give a metal moments that are too large, or that the real one lacks, and can choose the wrong order."], "caution": "Some of these results are doubtful; see the notes after them.", "values": {"sites": {"Cu1": {"Vzz_1e21_V_per_m2": 0.35, "asymmetry": 0.0, "Vzz_axis": "along c", "isotope": "63Cu", "quadrupole_coupling_size_MHz": 1.88, "highest_NQR_line_MHz": 0.94}, "Cu2": {"Vzz_1e21_V_per_m2": 6.84, "asymmetry": 0.0, "Vzz_axis": "along c", "isotope": "63Cu", "quadrupole_coupling_size_MHz": 36.4, "highest_NQR_line_MHz": 18.2}, "Pt": {"Vzz_1e21_V_per_m2": null}, "S1": {"Vzz_1e21_V_per_m2": -5.25, "asymmetry": 0.0, "isotope": "33S", "quadrupole_coupling_size_MHz": 8.82, "highest_NQR_line_MHz": 4.41}, "S2": {"Vzz_1e21_V_per_m2": -8.57, "asymmetry": 0.45, "isotope": "33S", "quadrupole_coupling_size_MHz": 14.4, "highest_NQR_line_MHz": 7.43}}}, "structure": {"cell": {"a": 7.082, "c": 17.467}, "sites": [["Cu", "3a", 0, 0, 0], ["Cu", "6c", 0, 0, 0.4141], ["Pt", "9d", 0.5, 0, 0.5], ["S", "6c", 0, 0, 0.2375], ["S", "18h", 0.1536, 0.8464, 0.0886]], "relaxed_in": "r²SCAN", "starting_structure": "a calculated one from the Alexandria database"}, "ground_state": {"method": "r²SCAN", "program": "dft", "energy_above_hull_meV_per_atom": 8, "magnetic_order": "antiferromagnetic"}, "notes_on_the_results": {"notes": ["In 10²¹ V/m², Vzz comes out as +8.87 (asymmetry 0.93) at Pt. That isn't given as a value, since it's what is left of large parts that cancel, on which our codes have disagreed.", "By Löwdin's projections, Cu1's d orbitals hold 9.59 electrons, and dxy + dx²−y² − (dxz + dyz)/2 − dz² is +0.02, with z along the axis of Vzz; Cu2's d orbitals hold 9.71 electrons, and dxy + dx²−y² − (dxz + dyz)/2 − dz² is −0.10, with z along the axis of Vzz. These counts move charge from anions to cations, so they compare only between sites with like neighbours, and to about 0.03 electron. A positive imbalance makes Vzz more positive, but uneven p orbitals, which aren't counted, often outweigh it.", "At S1 and S2, a coarser mesh of k-points may change the gradient by up to a quarter, or by 0.04 × 10²¹ V/m² where it is small.", "Where the asymmetry is near 1, Vzz's sign and axis say little."]}, "run_times": {"this_property": ["r²SCAN single point with electric field gradients, 2 runs (28 atoms, spin-polarised): 28 s (108 k-points) and 49 s (242 k-points) on 16 vCPUs (AMD EPYC).", "r²SCAN single point (28 atoms, 196 k-points, spin-polarised): 54 s on 16 vCPUs (AMD EPYC).", "Together these used 35 vCPU-minutes."]}}